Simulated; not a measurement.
{"formula": "Sc4Pd2CuIn", "space_group": "R-3m", "property": "relaxed structure and formation energy", "method": {"name": "r²SCAN", "program": "dft", "known_error": "On alloys and other crystals with few anions or none in our tests, it missed measured formation enthalpies by 0.05 eV per atom and volumes by 1.5% on average. Its competing phases and elements may have used any of our builds. Put on one zero, their energies agreed within 0.13 meV per atom in nine of ten, but about one magnetic run in fifty ended in another state."}, "notes": ["A learned potential took the relaxation's first steps, and DFT finished it. No distortion of lower symmetry was looked for, except any that an order of spins or orbitals brings, so the crystal may be unstable against one.", "The hull is built from a list of measured and predicted phases of these elements, in the same method. Most of those were relaxed by a learned potential and then loosely by DFT, which in a few left the potential's cell as it was.", "In our tests the cohesive energies of 22 transition metals missed by 0.4 eV per atom on average, and a compound carries its elements' errors in proportion.", "The states at the Fermi level are averaged over about 0.1 eV.", "A label such as Sc1 counts that element's sites, in the structure's order.", "The formation energy is relative to hcp Sc (ferromagnetic in r²SCAN, unlike the real metal; the moments lower that metal by about 40 meV per Sc atom), fcc Pd (ferromagnetic in r²SCAN, unlike the real metal; the moments lower that metal by about 10 meV per Pd atom), fcc Cu and tetragonal In.", "Our list of phases has no other structure of this formula, so none was compared."], "structure": {"cell": {"a": 4.734, "c": 23.184}, "sites": [["Sc", "6c", 0, 0, 0.1174], ["Sc", "6c", 0, 0, 0.3689], ["Pd", "6c", 0, 0, 0.2452], ["Cu", "3a", 0, 0, 0], ["In", "3b", 0, 0, 0.5]], "relaxed_in": "r²SCAN", "before_relaxation": {"source": "a calculated one from the Alexandria database", "space_group": "R-3m", "cell": {"a": 4.768, "c": 23.305}, "sites": [["Sc", "6c", 0, 0, 0.1178], ["Sc", "6c", 0, 0, 0.369], ["Pd", "6c", 0, 0, 0.2454], ["Cu", "3a", 0, 0, 0], ["In", "3b", 0, 0, 0.5]]}}, "values": {"formation_energy_eV_per_atom": -0.636, "energy_above_hull_meV_per_atom": 38, "cohesive_energy_eV_per_atom": 4.46, "band_gap_eV": 0.0, "states_at_fermi_level_per_eV_per_atom": 0.6, "unenhanced_sommerfeld_coefficient_mJ_per_K2_per_mol_of_atoms": 1.41, "density_g_per_cm3": 6.32, "volume_Å3_per_atom": 18.75, "magnetic_order": "none", "dimensions_of_bonding": 3, "is_polar": false, "nearest_neighbours_Å": {"Sc–Cu": 2.72, "Sc–Pd": 2.82, "Sc–In": 2.96}, "neighbours": {"Sc1": "1 Cu at 2.72 Å, 4 Pd (3 at 2.82 and 1 at 2.96 Å), 3 In at 2.96 Å and 6 Sc (3 at 3.33 and 3 at 3.56 Å)", "Sc2": "3 Cu at 2.86 Å, 4 Pd (1 at 2.87 and 3 at 2.99 Å), 1 In at 3.04 Å and 6 Sc (3 at 3.19 and 3 at 3.33 Å)", "Pd": "8 Sc at 2.82 to 2.99 Å and 3 In at 3.28 Å", "Cu": "8 Sc (2 at 2.72 and 6 at 2.86 Å) [cube]", "In": "8 Sc (6 at 2.96 and 2 at 3.04 Å) and 6 Pd at 3.28 Å"}, "shortest_distances_of_other_pairs_Å": {"Pd–Cu": 3.41}, "lowest_mixture_of_other_formulas": [{"formula": "ScPd", "space_group": "Pm-3m", "share_of_atoms": 0.5, "formation_energy_eV_per_atom": -0.908, "structure_is_from": "the Materials Project"}, {"formula": "Sc2Cu2In", "space_group": "P4/mbm", "share_of_atoms": 0.312, "formation_energy_eV_per_atom": -0.419, "structure_is_from": "the Materials Project"}, {"formula": "Sc2In", "space_group": "P6_3/mmc", "share_of_atoms": 0.188, "formation_energy_eV_per_atom": -0.477, "structure_is_from": "the Materials Project"}], "energy_above_that_mixture_meV_per_atom": 38}, "notes_on_the_results": {"notes": ["No lower state came from starting with parallel or opposed spins."]}, "run_times": {"relaxation_and_ground_state": ["The learned potential PET-MAD, first guess at the structure, which DFT may not use (8 atoms): 15 s on 4 vCPUs (AMD EPYC).", "r²SCAN single point, 11 runs: from 8 s (8 atoms, 64 k-points, spin-polarised) to 28 s (16 atoms, 128 k-points, spin-polarised, light settings) on 4 vCPUs, summing to 3.3 min.", "r²SCAN relaxation (8 atoms, 256 k-points, 5 steps): 18 s on 4 vCPUs (AMD EPYC).", "r²SCAN single point with band energies (8 atoms, 338 k-points, bands at 154 k-points): 9 s on 16 vCPUs (AMD EPYC).", "Together these used 18 vCPU-minutes."]}}